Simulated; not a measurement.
{"property": "capture of carriers at a defect's level", "host": "wurtzite AlN", "formula": "AlN", "space_group": "P6_3mc", "defect": "Sc on a site of Al next to a vacancy of N", "symbol": "Sc_Al–v_N", "level": "(-1/-2)", "series": ["Capture at the levels of Sc_Al–v_N in wurtzite AlN", "Capture at the (-1/-2) level of Sc_Al in wurtzite AlN, alone and with a neighbouring defect", "Capture at the (-1/-2) level of v_N in wurtzite AlN, alone and with a neighbouring defect"], "method": "Every value is calculated by DFT, and not measured, in our plane-wave PAW DFT code. Each is under its method's name: the screened hybrid HSE06; DD-r²SCAN, which is r²SCAN with a share of 1/ε∞ = 0.236 of unscreened exact exchange; the middle-range hybrid HISS; or plain r²SCAN, whose gap is too narrow. The cell has 160 sites, on r²SCAN's lattice, with one mean-value k-point and smooth cutoffs centred on 480 eV (HSE06 and HISS) and 510 eV (DD-r²SCAN and r²SCAN). Each charge's start came from a search of many sites, shapes and spins in r²SCAN and HSE06, on an earlier build. HSE06 relaxed those starts. To find two states that a downhill path joins, one charge's structure is then given the other charge and relaxed. Each method relaxed both states at those spins, and followed each along the line through the minima, with closed shells kept unpolarised. Lower electronic states were searched for at both minima's structures, and not at the other points. The points take a looser SCF tolerance than the default, which moved a test's energy by under 0.2 meV. Where the carrier leaves its orbital on the defect, the difference of the two curves is extended as a straight line. Levels have Kumagai and Oba's correction (Phys. Rev. B 89, 195205), and count from that method's own band edges. The ions beyond the cell are added, as a second vibration that a point charge displaces, to the relaxation energies, Huang–Rhys factors, light, barriers and cross-sections. Cross-sections follow Alkauskas, Yan and Van de Walle (Phys. Rev. B 90, 075202), on each method's anharmonic curves. All take HSE06's electron–phonon coupling with the bands within 26 meV of the edge, uncorrected for the cell's charge, and a point charge's Sommerfeld factor at HSE06's harmonic mean mass. That analysis is by our own code. There is no spin–orbit coupling, dispersion term, vibrational entropy or narrowing of the gap by vibrations.", "lab_check": {"result": "This kind missed most of the marks that were set before it was compared with measurements. Only its levels passed. The figures are HSE06's, mostly for Si, Ge and GaN, and no gate oxide or silicon nitride was checked.", "levels": "Passed in HSE06 and DD-r²SCAN, and missed in the other two. 55 of 57 were found, and missed by 0.13 eV on average (10% of the gap), and by up to 0.67. DD-r²SCAN's missed by 0.13, HISS's by 0.18 and r²SCAN's by 0.28. Differences within a host missed by 0.14 eV, which is 90% of their mean size, though those over 0.2 eV had the right sign in 93% of pairs. The only three in oxides (Ga₂O₃ and ZnO) were all about 0.4 eV too shallow (34 to 71% of their depth). HSE06's gaps of GaN and AlN are 8% too narrow, and the other hybrids' 5 to 16% too wide. Oxides' gaps may be further off.", "relaxation_energies": "Missed. 20 were too large by 0.17 eV on average (53% of the measured mean), as an offset and not a factor, and the other hybrids' were larger still. In GaN about 0.07 eV of that comes from how the measured ones are defined. Changes within a host were good to 28%, and those over 0.1 eV had the right sign in 96% of pairs. Ten phonon energies were 37% too low, largely as they leave out the ions beyond the cell.", "light": "Missed. All 16 energies were too low, by 0.45 eV on average (17%; DD-r²SCAN's missed by 12% and HISS's by 11%) and by up to 1.3 in ZnO, though changes over 0.2 eV within a host all had the right sign. Ten widths in GaN were within 11% on average, but their order was unreliable.", "cross_sections": "Missed badly. 30 of 44 got a value. The 16 that release under three times their relaxation energy were off by a median factor of 10, and by up to 10⁵. The other 14 were off by a median factor of about 6,000, and by up to 10¹⁰ or more, nearly all too low, as were all 7 at attractive centres.", "barriers": "Missed. The cross-sections' own had a value for only 11, which missed by 0.02 eV on average, or as much as their size. Of the 16 classical barriers on the curves, 8 were under 0.1 eV, and the rest were 0.12 to 2.3 eV. So a high barrier or a small cross-section here doesn't show that the real capture is slow."}, "known_error": "A random sample, of 69 levels of 25 defects, was repeated in HSE06 in a cell about twice as large, at one k-point. In gaps over 2 eV the levels moved by 0.3% of the gap on average, the relaxation energies by 1.5% of their mean and the barriers by 5% of theirs. In narrower gaps those were 1.3%, 7% and 27%, the last mostly in a few cases. Cross-sections typically moved under twofold, but at worst by over 10⁵ (in Ge). By the later, fuller set of those repeats, about one in nine distances between the minima, and one in seven Huang–Rhys factors, moved by 10% or more. Searching 26 crossings in all coordinates changed their barriers by about 20% of their mean, and lowered 5 by over 0.1 eV. In a small cell, VASP's HSE06 repeated 172 sums of the two relaxation energies to 0.3% of their mean in the wider gaps, and to 0.5% in the narrower. In one more it ended in another electronic state, and was 55% higher. A barrier that rests on an extended curve is rough. Searching 61 defects again, with three times the random moves, found a lower state at 7 of their 183 stable charges (4%).", "definitions": "Q is the mass-weighted distance along the straight line from the higher charge's minimum (x = 0) to the lower's (x = 1). A charge's relaxation energy is its energy at the other's structure above its own minimum. Its phonon energy is from the cell's curvature along Q about that minimum, and its Huang–Rhys factor counts the phonons in its relaxation. A barrier on the curves is the least classical energy at which the two states meet, with the carrier at its band's edge. Tunnelling or a crossing off the line can make a real activation energy far lower, and a repulsive centre's field adds to it. Marcus's is (released − λ)²/4λ, for the mean relaxation energy λ, where the two are within twofold. A capture is inverted if it releases more than the final charge's relaxation energy. Light's energies are vertical ones, between the level and that band's edge. They're given where they lie in the gap and both charges keep the carrier on the defect, and don't show that it glows. A width is at half height, for a Gaussian. It takes one vibration along the line for all those in the cell, and so is narrower than they would give wherever soft and stiff ones both take part. A cross-section is for direct capture by many phonons alone, into one final structure, and is the coefficient over √(3kT/m), with the density-of-states mass. It leaves out capture through excited or hydrogen-like states, other vibrations, Auger capture and light, so a real one can be far larger. The carrier is taken to be in its band, though many oxides trap holes by themselves. A host's atom between the sites, with an empty site beside it, has sometimes just swung aside by about 1 Å, with its bonds whole. A small v is a vacancy.", "band_gap_eV": {"HSE06": 5.59, "DD-r²SCAN": 6.65, "HISS": 6.62, "r²SCAN": 4.91}, "level_above_valence_band_eV": {"HSE06": 5.1, "DD-r²SCAN": 5.73, "HISS": 5.72, "r²SCAN": 4.57}, "distance_between_the_minima_u½Å": {"HSE06": 1.3, "DD-r²SCAN": 1.28, "HISS": 1.31, "r²SCAN": 1.27}, "longest_move_of_an_atom_Å": {"HSE06": 0.11, "DD-r²SCAN": 0.11, "HISS": 0.11, "r²SCAN": 0.11}, "part_of_each_relaxation_energy_from_ions_beyond_the_cell_eV": 0.2, "states": [{"charge": -1, "net_spin_μB": 2, "structure_in_HSE06": "One Sc lies on a 4-fold site of Al, with 3 N at 2.11 to 2.15 Å. A 4-fold site of N is empty, 1.65 Å from the Sc.", "relaxation_energy_eV": {"HSE06": 0.72, "DD-r²SCAN": 0.75, "HISS": 0.78, "r²SCAN": 0.71}, "phonon_energy_meV": {"HSE06": 50, "DD-r²SCAN": 53, "HISS": 53, "r²SCAN": 51}, "Huang_Rhys_factor": {"HSE06": 12.0, "DD-r²SCAN": 12.0, "HISS": 13.0, "r²SCAN": 12.0}}, {"charge": -2, "net_spin_μB": 1, "structure_in_HSE06": "One Sc lies on a 4-fold site of Al, with 3 N at 2.13 to 2.18 Å. A 4-fold site of N is empty, 1.63 Å from the Sc.", "relaxation_energy_eV": {"HSE06": 0.69, "DD-r²SCAN": 0.72, "HISS": 0.74, "r²SCAN": 0.67}, "phonon_energy_meV": {"HSE06": 51, "DD-r²SCAN": 53, "HISS": 53, "r²SCAN": 51}, "Huang_Rhys_factor": {"HSE06": 11.0, "DD-r²SCAN": 12.0, "HISS": 12.0, "r²SCAN": 11.0}}], "electron_capture": {"reaction": "Sc_Al–v_N(-1) + e⁻ → Sc_Al–v_N(-2)", "centre": "repulsive", "energy_released_eV": {"HSE06": 0.5, "DD-r²SCAN": 0.92, "HISS": 0.9, "r²SCAN": 0.34}, "barrier_rests_on_an_extended_curve_in": "DD-r²SCAN and HISS", "barrier_on_the_curves_eV": {"HSE06": 0.01, "DD-r²SCAN": 0.02, "HISS": 0.01, "r²SCAN": 0.04}, "Marcus's_barrier_eV": {"HSE06": 0.02, "DD-r²SCAN": 0.01, "HISS": 0.01, "r²SCAN": 0.04}, "emitted_light_eV": {"DD-r²SCAN": 0.2, "HISS": 0.15}, "absorbed_light_that_frees_the_carrier_eV": {"HSE06": 1.22, "DD-r²SCAN": 1.67, "HISS": 1.68, "r²SCAN": 1.04}, "direct_multiphonon_cross_section_at_300_K_cm²": {"HSE06": 5.7e-19, "DD-r²SCAN": 7e-19, "HISS": 8e-19, "r²SCAN": 2e-19}, "its_range_among_the_hybrids_in_decades": 0.1, "in_HSE06": {"coupling_eV_per_u½Å": 0.0073, "coupling_taken_at": "Sc_Al–v_N(-2)", "Sommerfeld_factor_at_300_K": 0.0077, "coefficient_at_300_K_cm³_per_s": 1.2e-11, "cross_section_cm²": {"150 K": 1.5e-19, "450 K": 9.8e-19}, "its_activation_energy_near_300_K_eV": 0.04}}, "hole_capture": {"reaction": "Sc_Al–v_N(-2) + h⁺ → Sc_Al–v_N(-1)", "centre": "attractive", "energy_released_eV": {"HSE06": 5.1, "DD-r²SCAN": 5.73, "HISS": 5.72, "r²SCAN": 4.57}, "barrier_on_the_curves_eV": {"HSE06": "over 2.5", "DD-r²SCAN": "over 2.5", "HISS": "over 2.5", "r²SCAN": "over 2.5"}, "Marcus's_barrier_eV": {"HSE06": "over 2.5", "DD-r²SCAN": "over 2.5", "HISS": "over 2.5", "r²SCAN": "over 2.5"}, "emitted_light_eV": {"HSE06": 4.37, "DD-r²SCAN": 4.98, "HISS": 4.94, "r²SCAN": 3.86}, "its_width_at_0_K_eV": {"HSE06": 0.53, "DD-r²SCAN": 0.54, "HISS": 0.55, "r²SCAN": 0.52}, "absorbed_light_that_frees_the_carrier_eV": {"DD-r²SCAN": 6.45, "HISS": 6.47}, "doubts_on_the_cross_section": "In HSE06 the capture releases over three times its relaxation energy, where one vibration gives far too little, and other routes usually take over. An attractive centre often captures much faster through its hydrogen-like states.", "direct_multiphonon_cross_section_at_300_K_cm²": {"HSE06": "under 1e-24", "DD-r²SCAN": "under 1e-24", "HISS": "under 1e-24", "r²SCAN": "under 1e-24"}, "in_HSE06": {"coupling_eV_per_u½Å": 0.021, "coupling_taken_at": "Sc_Al–v_N(-1)", "Sommerfeld_factor_at_300_K": 32.0}}, "agreement_between_methods": {"the_level_lies": {"in the gap's upper half": "HSE06, DD-r²SCAN, HISS and r²SCAN"}, "the_lower_barrier_on_the_curves_is": {"the electron's": "HSE06, DD-r²SCAN, HISS and r²SCAN"}, "the_electron's_capture_is": {"not inverted": "HSE06 and r²SCAN", "inverted": "DD-r²SCAN and HISS"}, "the_hole's_capture_is": {"inverted": "HSE06, DD-r²SCAN, HISS and r²SCAN"}, "range_of_λ_among_the_hybrids_as_percent_of_its_mean": 8}, "atoms_in_HSE06": {"orbital_that_takes_the_carrier": "By Löwdin's projections at x = 0.5 and one k-point, which can make like atoms differ, it has 26% on Sc1 (mostly d), 19% on Al3 (mostly p), 12% on Al2 (mostly p) and 6% on Al1 (mostly p), and 4% on the half of the atoms that is furthest from the defect.", "bonds_and_near_distances_that_change_most_Å_from_-1_to_-2": ["Al1–Al2 3.040 → 2.894", "Al1–Sc1 2.870 → 2.767", "Al1–Al3 3.016 → 2.927", "Al4–N10 1.931 → 2.000", "N4–Sc1 2.945 → 3.000", "N8–Al1 1.927 → 1.978", "N9–Al2 1.927 → 1.973", "N5–Al3 1.910 → 1.956", "Al1–N7 1.936 → 1.973"], "shortest_distances_between_a_vacancy's_neighbours_Å": ["Al–Sc 2.82 → 2.77 (3.07 in the perfect crystal)", "Al–Sc 2.87 → 2.77 (3.11 in the perfect crystal)", "Al–Sc 2.87 → 2.81 (3.11 in the perfect crystal)", "Al–Al 3.04 → 2.89 (3.11 in the perfect crystal)", "Al–Al 3.02 → 2.93 (3.07 in the perfect crystal)", "Al–Al 3.02 → 3.07 (3.07 in the perfect crystal)"], "columns": "atom | place at x = 0, in Å from the defect's middle | move to x = 1, in Å | moments at x = 0 and 1, in μB | Bader charges likewise", "nearest_atoms": ["Sc1 | -0.69 0.40 0.23 | 0.02 -0.01 0.00 | 0.63 0.34 | 1.58 1.53", "Al1 | 2.18 0.50 0.37 | -0.08 -0.06 0.00 | 0.21 0.14 | 1.67 1.69", "Al2 | 0.66 -2.14 0.37 | 0.01 0.06 0.09 | 0.21 0.11 | 1.67 1.38", "Al3 | 0.69 -0.40 -2.10 | 0.00 0.06 0.02 | 0.21 0.07 | 1.68 1.36", "N1 | -0.85 2.44 -0.27 | 0.00 0.01 0.01 | 0.01 0.01 | -2.38 -2.39", "N2 | -2.54 -0.47 -0.27 | 0.00 0.00 0.00 | 0.01 0.01 | -2.38 -2.39", "N3 | -0.86 0.50 2.37 | -0.02 0.01 0.03 | 0.02 0.01 | -2.40 -2.41", "N4 | -0.89 0.51 -2.71 | -0.03 0.01 -0.05 | 0.06 0.01 | -2.50 -2.51", "Al4 | 0.70 -0.41 2.83 | 0.01 -0.02 -0.09 | 0.06 0.02 | 2.48 2.46", "N5 | 0.69 -2.20 -2.74 | 0.00 0.02 -0.01 | 0.03 0.02 | -2.50 -2.50", "N6 | 0.69 -2.23 2.30 | 0.00 -0.07 0.09 | 0.05 0.00 | -2.51 -2.53", "N7 | 2.28 0.52 2.30 | 0.03 0.02 0.03 | 0.05 0.03 | -2.51 -2.52", "N8 | 2.27 2.33 -0.22 | 0.00 -0.01 0.01 | 0.05 0.04 | -2.50 -2.51", "N9 | -0.89 -3.13 -0.22 | 0.01 0.01 0.01 | 0.05 0.05 | -2.50 -2.50", "N10 | 0.70 -0.41 4.76 | 0.00 0.00 -0.02 | 0.00 0.00 | -2.48 -2.48"]}, "curves_in_HSE06": {"columns": "x | Q in u½Å | the cell's energy in eV above its own minimum, of Sc_Al–v_N(-1) | of Sc_Al–v_N(-2). Brackets mark a point that the curve leaves out, as one charge's electrons are changing their state there or before it, and a dash one that wasn't obtained.", "points": ["-2.32 | -3.01 | 2.588 | –", "-1.69 | -2.19 | 1.393 | –", "-1.09 | -1.42 | 0.595 | –", "-0.52 | -0.68 | 0.137 | (0.903)", "0.00 | 0.00 | 0.000 | 0.488", "0.25 | 0.32 | 0.032 | 0.280", "0.50 | 0.65 | 0.129 | 0.126", "0.75 | 0.97 | 0.292 | 0.032", "1.00 | 1.30 | 0.522 | 0.000", "1.53 | 1.98 | 1.228 | 0.147", "2.06 | 2.67 | 2.259 | 0.610", "2.59 | 3.35 | 3.612 | 1.410", "3.13 | 4.06 | 5.354 | 2.611"]}, "host_crystal": {"primitive_cell_Å": ["3.1071 0.0000 0.0000", "-1.5536 2.6908 0.0000", "0.0000 0.0000 4.9789"], "supercell_matrix": [[-4, 0, 0], [1, -2, 2], [2, 5, 0]], "nearest_image_Å": 12.4, "means_over_directions_in_r²SCAN": {"optical_permittivity": 4.24, "static_permittivity": 8.23, "mean_longitudinal_optical_phonon_meV": 113}, "masses_of_one_band_and_valley_in_HSE06": {"electron": {"density_of_states": 0.3, "harmonic_mean": 0.3}, "hole": {"density_of_states": 1.6, "harmonic_mean": 0.64}}}, "run_times": ["HSE06 relaxation and search for lower electronic states in our DFT code, 3 runs (159 atoms): 20 to 29 s each on one H100.", "HSE06 in our DFT code: both charges' relaxations, the points of both curves, and the searches for lower electronic states (159 atoms): 168 s on one H100.", "HSE06 relaxation of the perfect supercell, and band edges in the primitive cell, in our DFT code (160 atoms): 16 s on one H200.", "HSE06 electron–phonon couplings with the band edges in our DFT code (159 atoms): 103 s on one H100.", "DD-r²SCAN in our DFT code: both charges' relaxations, the points of both curves, and the searches for lower electronic states (159 atoms): 200 s on one H100.", "DD-r²SCAN relaxation of the perfect supercell, and band edges in the primitive cell, in our DFT code (160 atoms): 17 s on one H200.", "HISS in our DFT code: both charges' relaxations, the points of both curves, and the searches for lower electronic states (159 atoms): 201 s on one H100.", "HISS relaxation of the perfect supercell, and band edges in the primitive cell, in our DFT code (160 atoms): 34 s on one H200.", "r²SCAN in our DFT code: both charges' relaxations, the points of both curves, and the searches for lower electronic states (159 atoms): 684 s on 32 vCPUs (AMD EPYC 9755).", "r²SCAN relaxation of the perfect supercell, and band edges in the primitive cell, in our DFT code (160 atoms): 12 s on one H200."]}